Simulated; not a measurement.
{"formula": "Ca3SnI8", "space_group": "R-3m", "property": "effective masses", "method": {"name": "r²SCAN+rVV10 without spin–orbit coupling or phonons, as the bare bands' conductivity masses, averaged over each edge's carriers at 300 K", "program": "The DFT code and BoltzTraP2 26.3.1", "known_error": "In our tests against HSE06 with spin–orbit coupling, r²SCAN's mean masses were 8% off for the electrons of 12 semiconductors and 13% off for the holes of nine, which were mostly too light."}, "notes": ["A carrier's mass is the harmonic mean over directions.", "The distance to the next band is the least at one k-point, among the states within 0.1 eV of the edge.", "Spin–orbit coupling on its heavy atoms can change the masses markedly.", "Values are capped at 50 mₑ. A heavier mass is only rough, and the interpolation's noise can make it far too light.", "Coordinates of k are in the reciprocal axes of the conventional cell.", "The remaining notes are on the crystal's structure and ground state.", "The gap of a halide in r²SCAN+rVV10 is typically 25 to 35% too narrow, by our tests.", "With spin–orbit coupling a gap in r²SCAN+rVV10 is usually too narrow, so it needn't be nearer the real one than the gap without."], "values": {"electron_mass_mₑ": 0.44, "electron_masses_by_direction_mₑ": {"in the ab plane": 0.29, "along c": "over 50"}, "electron_density_of_states_mass_mₑ": 0.56, "effective_density_of_conduction_states_at_300_K_per_cm3": 1.1e+19, "conduction_bottom_at": "zone-boundary point k = (0, 0, 1.5)", "distance_to_the_next_conduction_band_eV": 0.63, "hole_mass_mₑ": 2.2, "hole_masses_by_direction_mₑ": {"in the ab plane": 1.4, "along c": "over 50"}, "hole_density_of_states_mass_mₑ": 5.1, "effective_density_of_valence_states_at_300_K_per_cm3": 2.9e+20, "valence_top_at": "near k = (0.09, 0.09, 1.12)", "distance_to_the_next_valence_band_eV": 0.79}, "structure": {"cell": {"a": 4.47, "c": 83.996}, "sites": [["Ca", "3a", 0, 0, 0], ["Ca", "6c", 0, 0, 0.083], ["Sn", "3b", 0, 0, 0.5], ["I", "6c", 0, 0, 0.1889], ["I", "6c", 0, 0, 0.2714], ["I", "6c", 0, 0, 0.3544], ["I", "6c", 0, 0, 0.4374]], "relaxed_in": "r²SCAN+rVV10", "starting_structure": "a calculated one, made by putting other elements into a structure from the Materials Project or the Crystallography Open Database and relaxing it with the learned potential PET-OMat"}, "ground_state": {"method": "r²SCAN+rVV10", "program": "dft", "energy_above_hull_meV_per_atom": 1, "magnetic_order": "none"}, "notes_on_the_results": {"notes": ["Electrons, whose edge lies at the zone-boundary point k = (0, 0, 1.5): 0.29 mₑ in the ab plane and 2400 along c, with a harmonic mean of 0.44. Their density-of-states mass, with all bands and valleys, is 0.56 mₑ. At the edge's own wavevector, the next band lies 0.74 eV higher. Among the states within 0.1 eV of the edge, that vertical distance falls to about 0.63 eV.", "Holes, whose edge lies at a point near k = (0.09, 0.09, 1.12): 1.45 mₑ in the ab plane and 2800 along c, with a harmonic mean of 2.17. Their density-of-states mass, with all bands and valleys, is 5.07 mₑ. At the edge's own wavevector, the next band lies 0.97 eV lower. Among the states within 0.1 eV of the edge, that vertical distance falls to about 0.79 eV."]}, "run_times": {"this_property": ["r²SCAN+rVV10 single point with band energies, 2 runs (12 atoms, 25 k-points): 6 s (bands at 1 k-point) and 11 s (bands at 21 k-points) on 4 vCPUs (AMD EPYC).", "r²SCAN+rVV10 single point with band energies, 4 runs (12 atoms, 25 k-points): from 10 s (bands at 109 k-points) to 88 s (bands at 320 k-points) on 16 vCPUs (AMD EPYC), summing to 2.1 min.", "BoltzTraP2, band interpolation and Boltzmann transport (12 atoms, 2 bands, 293 irreducible k-points): 2 s on 4 vCPUs (AMD EPYC).", "Together these used 35 vCPU-minutes."]}}